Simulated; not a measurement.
{"formula": "InGaSe3", "space_group": "P6_1", "property": "electric field gradients and quadrupole couplings", "method": {"name": "r²SCAN+rVV10", "program": "dft", "known_error": "In our tests on 74 crystals, 83 quadrupole couplings of various elements lay typically 10% from the measured ones, and within 25% four times in five, though small ones can be far off."}, "notes": ["The gradients are for atoms at rest. Vzz is the tensor's principal value of largest size. A coupling is the size of eQVzz/h, for the isotope's tabulated quadrupole moment Q (Stone, IAEA, INDC(NDS)-0833, 2021). A site's number counts its element's sites in the structure's order.", "Spin–orbit coupling is left out, which can move the gradients at and beside In. In our tests it moved some heavy elements' by next to nothing, and Bi's in Bi₂Se₃ by over half.", "The remaining notes are on the crystal's structure and ground state.", "The gap in r²SCAN+rVV10 is typically 20 to 30% too narrow, by our tests."], "caution": "Some of these results are doubtful; see the notes after them.", "values": {"sites": {"In": {"Vzz_1e21_V_per_m2": -5.02, "asymmetry": 0.95, "isotope": "115In", "quadrupole_coupling_size_MHz": 93.7, "highest_NQR_line_MHz": 14.4}, "Ga": {"Vzz_1e21_V_per_m2": 2.64, "asymmetry": 1.0, "isotope": "69Ga", "quadrupole_coupling_size_MHz": 10.9, "highest_NQR_line_MHz": 6.29}, "Se1": {"Vzz_1e21_V_per_m2": -13.7, "asymmetry": 0.32}, "Se2": {"Vzz_1e21_V_per_m2": -18.5, "asymmetry": 0.54}, "Se3": {"Vzz_1e21_V_per_m2": -16.2, "asymmetry": 0.82}}}, "structure": {"cell": {"a": 6.997, "c": 18.781}, "sites": [["In", "6a", 0.0072, 0.3345, 0], ["Ga", "6a", 0.0134, 0.3285, 0.6382], ["Se", "6a", 0.0194, 0.7208, 0.0091], ["Se", "6a", 0.0241, 0.6469, 0.3498], ["Se", "6a", 0.0527, 0.3694, 0.1515]], "relaxed_in": "r²SCAN+rVV10", "starting_structure": "a calculated one from the Materials Project"}, "ground_state": {"method": "r²SCAN+rVV10", "program": "dft", "energy_above_hull_meV_per_atom": 0, "magnetic_order": "none"}, "notes_on_the_results": {"notes": ["By Löwdin's projections, Ga's p orbital along the axis of Vzz holds 0.56 electrons, and the two across it 0.59 each on average. These counts move charge from anions to cations, so they compare only between sites with like neighbours, and to about 0.03 electron. In our tests an imbalance of under 0.2 electron followed the gradient poorly.", "Where the asymmetry is near 1, Vzz's sign and axis say little."]}, "run_times": {"this_property": ["r²SCAN+rVV10 single point with electric field gradients (30 atoms, 54 k-points): 35 s on 16 vCPUs (AMD EPYC).", "r²SCAN+rVV10 single point (30 atoms, 54 k-points): 49 s on 16 vCPUs (AMD EPYC).", "Together these used 22 vCPU-minutes."]}}